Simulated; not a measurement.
{"formula": "CaU2Si2O10(OH)2·5H2O", "space_group": "P2_1", "property": "refractive index and optical absorption", "method": {"name": "r²SCAN by independent particles, moved to HSE06's gap, without excitons, local fields, phonons or spin–orbit coupling", "program": "dft", "known_error": "In our tests on 54 crystals with direct gaps over 1.2 eV, it missed the refractive index measured below the gap by 3% on average, while Abbe numbers were about a quarter too high, and absorption near the edge was often only half the measured."}, "notes": ["The onsets share the error of HSE06's gap.", "Coordinates of k are in the reciprocal axes of the conventional cell.", "The remaining notes are on the crystal's structure and ground state.", "Where empty 5f levels set the gap, that in r²SCAN can be far narrower than a hybrid functional's, and we haven't tested it against measurement.", "With spin–orbit coupling a gap in r²SCAN is usually too narrow, so it needn't be nearer the real one than the gap without."], "caution": "Some of these results are doubtful; see the notes after them.", "structure": {"cell": {"a": 6.676, "b": 7.012, "c": 15.834, "beta": 97.88}, "sites": [["Ca", "2a", 0.2319, 0.0074, 0.2322], ["U", "2a", 0.3637, 0.899, 0.9937], ["U", "2a", 0.3655, 0.9654, 0.4952], ["H", "2a", 0.0322, 0.5325, 0.6279], ["H", "2a", 0.03, 0.3357, 0.3404], ["H", "2a", 0.1483, 0.3358, 0.8231], ["H", "2a", 0.0761, 0.3443, 0.1218], ["H", "2a", 0.1843, 0.5903, 0.7095], ["H", "2a", 0.1762, 0.1208, 0.71], ["H", "2a", 0.2148, 0.4376, 0.1973], ["H", "2a", 0.265, 0.606, 0.3062], ["H", "2a", 0.2835, 0.0696, 0.7999], ["H", "2a", 0.4197, 0.7469, 0.7932], ["H", "2a", 0.4332, 0.7665, 0.6959], ["H", "2a", 0.4585, 0.6587, 0.2652], ["Si", "2a", 0.1582, 0.3999, 0.9628], ["Si", "2a", 0.1578, 0.4639, 0.4674], ["O", "2a", 0.0276, 0.8963, 0.9826], ["O", "2a", 0.026, 0.9725, 0.477], ["O", "2a", 0.0407, 0.5818, 0.6869], ["O", "2a", 0.0672, 0.4063, 0.8603], ["O", "2a", 0.0769, 0.4595, 0.3639], ["O", "2a", 0.1516, 0.317, 0.1782], ["O", "2a", 0.264, 0.1734, 0.7583], ["O", "2a", 0.3107, 0.6635, 0.2561], ["O", "2a", 0.3147, 0.2218, 0.9806], ["O", "2a", 0.3124, 0.6436, 0.4819], ["O", "2a", 0.3146, 0.2901, 0.4957], ["O", "2a", 0.3147, 0.5746, 0.9901], ["O", "2a", 0.357, 0.8889, 0.8777], ["O", "2a", 0.357, 0.984, 0.3799], ["O", "2a", 0.375, 0.9161, 0.1091], ["O", "2a", 0.3807, 0.9441, 0.6103], ["O", "2a", 0.4424, 0.6741, 0.7426]], "relaxed_in": "r²SCAN", "starting_structure": "a measured one from the Crystallography Open Database"}, "values": {"refractive_index_at_long_wavelengths": 1.68, "electronic_permittivity": 2.83, "refractive_index_at_589_nm": 1.71, "refractive_index_at_589_nm_by_polarisation": {"at 4° from a": 1.69, "along b": 1.7, "nearly perpendicular to the ab plane": 1.75}, "birefringence_at_long_wavelengths": 0.075, "birefringence_at_589_nm": 0.066, "abbe_number": 32, "onset_of_direct_absorption_at_1_per_μm_eV": 4.26, "onset_above_band_gap_eV": 0.29, "onset_of_direct_absorption_at_10_per_μm_eV": 4.33, "direct_absorption_at_589_nm_per_μm": 0, "efficiency_of_an_ideal_solar_cell_0.5_μm_thick_by_direct_absorption_percent": 0.0}, "ground_state": {"method": "r²SCAN", "program": "dft", "energy_above_hull_meV_per_atom": 0, "magnetic_order": "none"}, "notes_on_the_results": {"notes": ["Every transition is moved up by 1.61 eV, which makes the least direct gap 4.00 eV, as in HSE06. The band gap in HSE06 is 3.97 eV, and without phonons nothing is absorbed between the two.", "The transition across r²SCAN's least direct gap, at the zone-boundary point k = (0.5, 0, 0), is forbidden or nearly so: its Kane energy 2|p|²/m is under 0.01 eV. The first transition at that point whose mean Kane energy is 1 eV or more lies 0.31 eV higher.", "Some polarisation reaches 1 per μm at 4.24 eV, and at 5.31 eV all of them do, a spread of 1.07 eV. The first polarisation lies along b and the last at 3° from c, 90° apart.", "Up to 11 eV, the mean ε₂, smoothed by 0.1 eV, has peaks of 1.6 at 4.9 eV and 1.7 at 8.8 eV.", "With an empty 5f shell, the real absorption can begin far under HSE06's gap. UO₃'s begins about 1 eV under it (Wei et al., Chem. Sci. 16, 6744, 2025), and uranyl salts absorb from 2.5 eV (Skrodzki et al., Sci. Rep. 8, 11629, 2018), though our HSE06 gives UO₂F₂ a gap of 5.0 eV. If p, d or f levels of uranium form a band edge, spin–orbit coupling mixes them, which can brighten a weak or forbidden transition, though not one that parity forbids, and can shrink the spread between polarisations. r²SCAN misplaces the f levels of uranium, so the transitions from or to them are unreliable.", "Spin–orbit coupling, which is left out, narrows the least direct gap by 0.25 eV, and may move the onsets by as much.", "A uranyl group also absorbs light from about 2.5 eV (Skrodzki et al., 2018, Sci. Rep. 8, 11629), by an excitation within the group, which a band gap leaves out.", "The remaining notes are on the crystal's structure and ground state.", "The ground state's band edges weren't searched for again with spin–orbit coupling, so its gap with that may be too wide."]}, "run_times": {"this_property": ["HSE06 single point with band energies (68 atoms, 18 k-points, bands at 6 k-points): 4.7 min on 32 vCPUs (AMD EPYC).", "r²SCAN single point with independent-particle optics (68 atoms, 24 k-points, 390 bands, k·p interpolation between the k-points): 2.7 min on 16 vCPUs (Intel Xeon).", "r²SCAN single point with independent-particle optics (68 atoms, 24 k-points, 1 k-point for the optics, 148 empty bands): 2.4 min on 16 vCPUs (Intel Xeon).", "Together these used 3.8 vCPU-hours."]}}